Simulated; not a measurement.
{"formula": "TiRu", "space_group": "Pm-3m", "property": "vacancy", "of": {"defect": "Ru vacancy", "charge": 0}, "method": {"name": "r²SCAN supercell, relaxed in a fixed cell", "program": "dft", "known_error": "In 25 pure metals the vacancy's energy was 0.3 eV from the measured one on average and up to 1.1 eV off; no alloy or metallic compound was checked, and of magnetic compounds only two oxides, whose O vacancies were 0.3 and 0.9 eV too high."}, "notes": ["It is in a supercell of 64 atoms that repeats every 10.6 Å.", "In the compound the chemical potential of Ru is at most its element's, and wherever it is lower, the vacancy costs less by as much."], "values": {"formation_energy_with_its_atom_put_in_its_element_eV": 2.92, "the_same_with_no_atom_moved_eV": 3.15, "element_as": "hcp Ru (space group P6_3/mmc)", "change_of_net_moment_muB": 0.0}, "structure": {"cell": {"a": 3.066}, "sites": [["Ti", "1a", 0, 0, 0], ["Ru", "1b", 0.5, 0.5, 0.5]], "relaxed_in": "r²SCAN", "starting_structure": "a measured one from the Crystallography Open Database"}, "ground_state": {"method": "r²SCAN", "program": "dft", "energy_above_hull_meV_per_atom": 0, "magnetic_order": "none"}, "notes_on_the_results": {"notes": ["Relaxing moves the nearest atoms: 8 Ti by 0.07 Å inwards on average; 6 Ru by under 0.01 Å on average.", "A learned potential (PET-OMat) gave DFT its first guess, and found no other low minimum by pushing the atoms around this vacancy."]}, "run_times": {"this_property": ["The learned potential PET-OMat, relaxations of a supercell with a vacancy (63 atoms, 1 defect position): 20 s on 16 vCPUs (Intel Xeon).", "r²SCAN relaxation in a fixed cell, 2 runs (3×3×3 k-mesh, 3 steps): 54 s (64 atoms) and 55 s (63 atoms) on 16 vCPUs (AMD EPYC).", "r²SCAN single point, 4 runs (63 atoms): from 15 s (3×3×3 k-mesh) to 2.6 min (6×6×6 k-mesh) on 16 vCPUs, summing to 5.0 min.", "r²SCAN single point, 2 runs (2 atoms): 1 s (864 k-points) and 4 s (6,912 k-points) on 4 vCPUs (AMD EPYC).", "Together these used 1.9 vCPU-hours.", "Its runs, timed or not, include those on the perfect crystal, but not any shared ones behind its element's energy."]}}